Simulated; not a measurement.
{"material": "amorphous Hf₅₆Zr₃₀La₉Si₅ oxide", "family": "amorphous high-κ oxides", "design": {"base": "Hf", "second": "La", "second_percent": 9, "third": "Zr", "third_percent": 30, "fourth": "Si", "fourth_percent": 5, "nitrogen": 0}, "nominal_atomic_percent": {"Hf": 18.95, "La": 3.05, "O": 66.16, "Si": 1.69, "Zr": 10.15}, "method": "The learned potential PET-MAD-S 1.6 cooled 6 melts of about 100 atoms (starting temperature 4200 to 4500 K) at 92 to 300 K/ps, with its pressure corrected to DFT's, to 45% of their starting temperature, and then to 300 K in a few ps. r²SCAN+rVV10 then relaxed each glass's atoms and volume at 0 K. Springs kept the hot anions from pairing. So fast a quench leaves more disorder than a real glass has, and the composition may really crystallise or unmix. VASP then calculated the cells in r²SCAN+rVV10 at one k-point, without spin. A cell counts as relaxed if no force is over 0.15 eV/Å. A learned potential proposes how the ions follow a strain or a field, and directions in which it slides are pinned. That can leave one cell's modulus a fifth too high. The moduli are Voigt's averages, an upper bound. Neighbours are counted within 1.32 times the cation's usual distance to its three nearest anions, and their means are over the cations. The mean bond length averages each kind of bond's median. The formation energy is from the elements' crystals and molecules, whose runs had their own cutoff and k-meshes, with no correction. The electrons' responses are plain r²SCAN's. The spectrum is of independent electrons on a finer mesh, with the empty bands raised by HSE06's shift. Tauc's line is fitted where α is 30,000 to 200,000 per cm, and no gap is given where it ends well below the cells' lowest transitions. The index is at 633 nm, from ε∞ in a finite field, with that spectrum's dispersion.", "check_against_measurements": {"summary": "Against measurements on dense films and bulk glasses of oxides and oxynitrides, this method's mean error, and its root-mean-square error in a change, were: density 1% low and 5% (45 cases); Young's modulus 18% low and 21% (29 cases); index 1% high and 3% (34 cases); dielectric constant κ 3% low and 37% (76 cases); Tauc gap 13% low and 23% (31 cases, and 1 with no value). Over amorphous materials of all sorts, they were 1% high and 2% for 50 bond lengths, and 1% high and 13% for 53 coordination numbers. No formation energy or thermal conductivity was compared.", "properties": {"density": {"bar": "met", "least_change_taken_as_resolved": "12%"}, "Young's modulus": {"bar": "missed, with an error in a change of 21% (23% among films), against a bar of 11% and 64% for predicting no change", "least_change_taken_as_resolved": "26%"}, "refractive index": {"bar": "missed, with an error in a change of 4.1% among films, against a bar of 3.5% and 19% for predicting no change", "least_change_taken_as_resolved": "7%"}, "dielectric constant κ": {"bar": "missed, with an error in a change of 37% (45% among films), against a bar of 15% and 90% for predicting no change", "least_change_taken_as_resolved": "57%"}, "Tauc gap": {"bar": "missed, with an error in a change of 23%, against a bar of 9% and 39% for predicting no change", "least_change_taken_as_resolved": "26%"}, "mean bond length": {"bar": "missed, with an error in a change of 2.7% among films, against a bar of 2% and 22% for predicting no change", "least_change_taken_as_resolved": "4%"}, "mean coordination number": {"bar": "missed, with an error in a change of 13% (15% among films), against a bar of 10% and 69% for predicting no change", "least_change_taken_as_resolved": "17%"}}}, "known_limit": "In the comparison with measurements, five of nine films with much La or Zr had a calculated κ of 1.6 to 1.8 times the measured one, though two of LaLuO₃ had a third too little. So a rise in κ that comes from adding either may not be real.", "density_g_per_cm3": {"mean": 7.506, "standard_error": 0.085, "cells": 6}, "youngs_modulus_gpa": {"mean": 117.059, "standard_error": 8.925, "cells": 6}, "refractive_index": {"mean": 2.08, "standard_error": 0.012, "cells": 4}, "static_dielectric_constant": {"mean": 19.282, "standard_error": 0.647, "cells": 4}, "tauc_gap_ev": {"mean": 5.385, "standard_error": 0.03, "cells": 4}, "mean_coordination": {"mean": 6.32, "standard_error": 0.082, "cells": 6}, "mean_bond_length_angstrom": {"mean": 2.137, "standard_error": 0.009, "cells": 6}, "formation_energy_ev_per_atom": {"mean": -3.662, "standard_error": 0.012, "cells": 6}, "reuss_lower_bound_on_youngs_modulus_gpa": 93.713, "neighbours": {"Hf": {"O": {"number": 6.246, "median_distance_angstrom": 2.098}}, "La": {"O": {"number": 7.611, "median_distance_angstrom": 2.515}}, "O": {"Hf": {"number": 1.793, "median_distance_angstrom": 2.098}, "La": {"number": 0.345, "median_distance_angstrom": 2.515}, "Si": {"number": 0.103, "median_distance_angstrom": 1.643}, "Zr": {"number": 0.99, "median_distance_angstrom": 2.127}}, "Si": {"O": {"number": 4.1, "median_distance_angstrom": 1.643}}, "Zr": {"O": {"number": 6.443, "median_distance_angstrom": 2.127}}}, "spectrum": {"note": "Near and below the gap it includes the defect states that so fast a quench leaves.", "photon_energy_ev": [4.4, 4.9, 5.4, 5.9, 6.4, 6.9, 7.4, 7.9, 8.4], "epsilon_2": [0.0, 0.0, 0.039, 0.445, 1.585, 3.124, 4.341, 5.072, 5.292]}, "notes_on_the_results": {"remarks": ["1 of the 6 melts showed Bragg peaks at first, and ended amorphous only when cooled again, faster.", "HSE06's highest filled and lowest empty levels at Γ, which may be a defect's, lie 5.45, 5.32, 5.35, 5.18 eV apart in the cells. It puts the six levels on each side of the gap 1.13 eV further apart, on average, than r²SCAN does.", "Tauc's line is fitted to the cells' mean r²SCAN spectrum of independent electrons, raised by that much, where α is 30,000 to 200,000 cm⁻¹. α first reaches 10,000 cm⁻¹ at 5.55 eV and 100,000 cm⁻¹ at 6.15 eV.", "The cells' own indices are 2.069, 2.116, 2.062, 2.073, and those cells' mean density is 7.528 g/cm³."]}, "run_times": ["melt and quench on the learned potential PET-MAD-S 1.6 (with VASP's single points, to correct its pressure), 6 runs (98 to 103 atoms): 4,898 to 7,955 s each on 4 vCPUs (Intel Xeon).", "r²SCAN+rVV10 relaxation in VASP, 6 runs (98 to 103 atoms): 522 to 1,287 s each on 16 vCPUs (AMD EPYC, Intel Xeon).", "r²SCAN response to a field in VASP, 4 runs (98 to 103 atoms): 1,494 to 4,942 s each on 16 vCPUs (AMD EPYC, Intel Xeon).", "r²SCAN+rVV10 force constants in VASP, 4 runs (98 to 103 atoms): 686 to 1,249 s each on 16 vCPUs (AMD EPYC, Intel Xeon).", "r²SCAN+rVV10 elastic constants in VASP, 6 runs (98 to 103 atoms): 1,291 to 2,009 s each on 16 vCPUs (AMD EPYC, Intel Xeon).", "HSE06 levels in VASP, 4 runs (98 to 103 atoms): 206 to 618 s each on 16 vCPUs (AMD EPYC, Intel Xeon).", "r²SCAN optical spectrum in VASP, 4 runs (98 to 103 atoms): 649 to 1,143 s each on 16 vCPUs (AMD EPYC, Intel Xeon)."]}